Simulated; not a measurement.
{"formula": "FeCo6Ga5", "space_group": "Cmmm", "property": "plasma frequency and Fermi velocity", "method": {"name": "r²SCAN", "program": "The DFT code and BoltzTraP2 26.3.1", "known_error": "In our tests on 28 metals, its plasma frequencies missed the measured ones by 13% in the median and were mostly too high, most of all in the magnets Fe and FeSn, at 1.7 and 2.6 times the measured."}, "notes": ["BoltzTraP2 interpolated the bands from 363 irreducible k-points. The sums over the Fermi surface are at 300 K, without spin–orbit coupling. The plasma frequency is Drude's, unscreened. All electrons are taken to have one mean free path λ, which isn't calculated. Correlations that make electrons heavier are left out.", "These are the figures of the magnetic order that is given, and can change much with that order.", "The remaining notes are on the crystal's structure and ground state.", "r²SCAN puts the magnetic metals Cr, Fe and Co too low in energy beside many of their compounds, so one that has been made can seem unstable, most of all where that element is among its competing phases.", "r²SCAN can give a metal moments that are too large, or that the real one lacks, and can choose the wrong order."], "values": {"plasma_frequency_eV": 3.75, "rms_fermi_velocity_1e5_m_per_s": 4.45, "resistivity_times_mean_free_path_1e-16_ohm_m2": 16.4, "lowest_plasma_frequency_eV": 1.27, "highest_plasma_frequency_eV": 4.76, "resistivity_times_mean_free_path_along_best_axis_1e-16_ohm_m2": 10.0, "resistivity_times_mean_free_path_along_worst_axis_1e-16_ohm_m2": 105}, "structure": {"cell": {"a": 4.075, "b": 12.253, "c": 5.594}, "sites": [["Fe", "2a", 0, 0, 0], ["Co", "4l", 0, 0.5, 0.2505], ["Co", "8n", 0, 0.1659, 0.2497], ["Ga", "2d", 0, 0, 0.5], ["Ga", "4i", 0, 0.3359, 0], ["Ga", "4j", 0, 0.3322, 0.5]], "relaxed_in": "r²SCAN", "starting_structure": "a calculated one from the Alexandria database"}, "ground_state": {"method": "r²SCAN", "program": "dft", "energy_above_hull_meV_per_atom": 20, "magnetic_order": "antiferromagnetic"}, "notes_on_the_results": {"notes": ["The plasma frequency is 4.76 eV along a, 4.24 along b and 1.27 along c, with a root mean square of 3.75.", "The resistivity times λ is 10.0 × 10⁻¹⁶ Ω m² along a, 13.6 along b and 105 along c, with a harmonic mean of 16.4."]}, "run_times": {"this_property": ["r²SCAN single point with band energies, 8 runs (24 atoms, 288 k-points, spin-polarised): from 39 s (bands at 66 k-points) to 74 s (bands at 182 k-points) on 16 vCPUs (AMD EPYC), summing to 8.2 min.", "BoltzTraP2, band interpolation and Boltzmann transport, 3 runs (24 atoms, 20 bands): from 5 s (147 irreducible k-points) to 11 s (363 irreducible k-points) on 4 vCPUs (AMD EPYC), summing to 23 s.", "Together these used 2.2 vCPU-hours."]}}